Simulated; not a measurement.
{"step": "Rh(CH2CHCH2)(CO)2* → Rh(CO)2* + CH2CHCH2*", "covered_by": "I*, 12 in the cell, or 7.6 a nm²", "face": "MnP-type RhSi(011)", "about": "Part of a network of reactions for the thermal atomic layer deposition of RhSi on itself. The slab was cut from the crystal at rev-vdW-DF2's lattice (a = 5.570, b = 3.107, c = 6.393 Å), and is 7.0 Å thick, with its lowest 50% of atoms held and Si outermost. In rev-vdW-DF2 it had the lowest surface energy of 38 endings of 9 low-index faces that aren't polar, each in its smallest cell, at chemical potentials midway between those of the film's equilibria with its two neighbouring solids. In rev-vdW-DF2's tests of this slab with Cl, CO and an adatom, a finer k-mesh than the energies' moved an energy of adsorption by up to 0.02 eV (1.2%), and more held layers by 0.05 eV (3.8%), where the percentages are of those energies' mean size. The film is taken to be this form of the crystal, though it may grow in another, or be amorphous.", "method": "Plane-wave PAW DFT in our DFT code. rev-vdW-DF2 made the structures and vibrations, from starts that learned potentials proposed, and r²SCAN+rVV10, optB88-vdW and RPBE are single points on those structures. optB88-vdW is close kin to rev-vdW-DF2, so their agreement shows little. RPBE has no dispersion, so it binds large fragments too weakly, to the slab and to each other. A star marks what is adsorbed. Energies are electronic, with no zero-point energy unless they say so. PET-MAD ran with D3 dispersion. The slab is Rh48Si48, with its lowest 48 atoms held, in a cell of 1.58 nm² by 27.5 Å, with a dipole correction. Its k-mesh is 2×2 shifted for structures and 2×2 shifted for energies, which are extrapolated from a Gaussian smearing of 0.2 eV. Each energy had a search for lower electronic states. rev-vdW-DF2's also tested for a magnet, and the other methods have spin only where it found one. In a bond or a structure the slab's atoms are marked (s) and the layer's (l), and z is from the slab's highest atom under the layer alone. Atoms count as bonded within 1.22 times the sum of their covalent radii plus 0.1 Å, and hollows of different stacking aren't told apart. Wavenumbers are with the slab held still, so by the reduced mass the stretch of a bond to one of its atoms is too low, by up to about half where that atom is much the lighter. The layer is held still too, so the stretch of a heavy atom's bond to one of its light atoms can be several times too low. The layer's copies are spectators, and whatever the equation names is added to them. Every structure has that same count, which stay whole on the slab but are arranged anew, and its energy is taken against the layer alone, as its own search arranged it, which needn't be the lowest way. What is added can squeeze the spectators into the rest of a small cell, which can cost more than on a wide face at this coverage. Only a metal atom that is added, bare or in a complex, may bond to spectators, and not if one of its ligands is their like. Any other bond to one counts as another species, and so as another step. Whether such a layer would form, or last at a process's temperature, isn't tested here. Each reactant and product is at its lowest found, in a cell of its own with the whole layer. But Rh(CH2CHCH2)(CO)2* was sought by landing the free molecule, so a lower form may lie behind a barrier. A path may pass through such a form, and the values still count from the given one.", "the_layer_alone_in_rev-vdW-DF2": {"copies_by_their_bonds": {"I to 2 Rh and 1 Si": 8, "I to 1 Si": 4}}, "search": "The learned potential PET-MAD began 32 scans, tried tops in 64 further arrangements of the spectators, and refined the lowest. DFT tried 2 of its lowest paths, and a lower one may exist. Moves between sites, of the spectators too, are taken to be faster than the step.", "known_errors": ["Against 15 barriers of small molecules on Ru, Rh, Ir and NiAl, derived from measurements (three are those of functionals that match molecular beams, one of them RPBE), the mean absolute error was 0.41 eV (46% of the mean size) in rev-vdW-DF2, 0.50 (55%) in r²SCAN+rVV10, 0.35 (39%) in optB88-vdW and 0.16 (18%) in RPBE. On average rev-vdW-DF2 put the 7 from the gas 0.56 eV (77%) too low, the 5 splittings on the surface 0.29 eV (31%) too low and the 3 recombinations 0.28 eV (22%) too high. In rev-vdW-DF2, 29 differences between them of over 0.2 eV (0.87 on average) were 58% off, and 86% had the right sign. So rev-vdW-DF2 missed our pass mark (0.2 eV and 25%, with differences under 50% off and 85% right in sign). RPBE met it. Trends between faces are barely tested. No measured case had a halogen, a precursor or a large ligand, or was on Mo or a silicide.", "In all 26 whole reactions that were checked against tabulated enthalpies (of metal halides, carbonyls and RuO₄), all four methods put the way from the gaseous precursor to the film too far uphill, by a mean 1.6 to 1.9 eV a molecule (47% to 57% of the mean size). Their spread doesn't show this error, and how it's shared among the steps is unknown.", "That check is of clean faces. Among spectators only two values were checked, water's binding among O on Ru and CO's barrier to burning among O on Rh (with 0.44 of a layer, against the measured 0.5), and the mean absolute error was 0.18 eV (20% of the mean size) in rev-vdW-DF2, 0.33 (37%) in r²SCAN+rVV10, 0.18 (21%) in optB88-vdW and 0.27 (30%) in RPBE. These are too few for a pass.", "A lower arrangement may exist. A fragment that is no step's reactant has seldom had such a start.", "Of 161 random states and tops on covered faces, a search twice as long from another seed found one lower by over 0.1 eV for 29 (18%), by 1.12 eV at most, and only a higher one for 25. It found one for 1 of the 2 that had none.", "In 14 random cases with no spin in the narrower cells, VASP's r²SCAN+rVV10 gave the saddles' heights over their two ends within 0.008 eV of this program's on average (1.0% of their mean size), and 0.04 eV at worst."], "outcome": "On the lowest proposed path DFT couldn't converge this step's saddle, so the barrier is only an estimate, which may be too high or too low. The top is no stationary point: DFT relaxed it with its reacting coordinates held where PET-MAD's path was highest, and with springs on any other bond within the adsorbate that was about to part. ", "top_above_the_reactants_eV": {"clean": {"rev-vdW-DF2": 0.15, "r²SCAN+rVV10": 0.16, "optB88-vdW": 0.06, "RPBE": -0.15}}, "top_above_the_free_molecule_eV": {"clean": {"rev-vdW-DF2": -2.68, "r²SCAN+rVV10": -2.99, "optB88-vdW": -2.68, "RPBE": -1.18}}, "entrance": {"about": "A rough estimate of what it costs to get through the layer. PET-MAD pressed the molecule through the layer onto the slab and lifted it off in several ways, and DFT relaxed only the highest point of the lowest one or two, with the height of its centre held and springs that keep its bonds from stretching far, which can raise it. A point whose layer then moved by over 0.8 Å is passed over, so the easiest way in may be lower. It lay 3.9 Å from the slab. That is no saddle, it includes any rearranging of the layer, and the factor has no entropy. In rev-vdW-DF2 it takes 2.2 eV/Å to hold it there, so it's on a steep slope, and the top lies elsewhere. The layer moved by up to 0.4 Å in that relaxation, so a point further in may lie higher.", "above_the_free_molecule_eV": {"rev-vdW-DF2": 1.38, "r²SCAN+rVV10": 1.2, "optB88-vdW": 1.39, "RPBE": 3.12, "range": "1.92 eV, 108% of their mean size (0.19 eV without RPBE)", "signs": "agree"}, "°C": [200, 300, 400], "log10_Boltzmann_factor": {"rev-vdW-DF2": [-14.7, -12.2, -10.4], "r²SCAN+rVV10": [-12.7, -10.5, -9.0], "optB88-vdW": [-14.8, -12.2, -10.4], "RPBE": [-33.2, -27.4, -23.4], "range": [20.5, 16.9, 14.4], "range_without_RPBE": [2.1, 1.7, 1.4]}}, "in_rev-vdW-DF2": {"apart": {"Rh(CH2CHCH2)(CO)2*": "it lies clear of the slab"}, "at_the_top": {"bonds_to_the_slab_Å": {"Rh1–Si(s)": [2.26, 2.6], "Rh1–Rh(s)": [2.83, 2.84, 3.02, 3.08], "C2–Si(s)": [1.96], "C12–Rh(s)": [2.12]}, "own_bonds_Å": {"C2–C5": 1.49, "C5–C7": 1.34, "Rh1–C10": 1.88, "C10–O11": 1.16, "Rh1–C12": 1.96, "C12–O13": 1.17}, "bader_charge_e": -1.16, "bader_charges_e": {"Rh1": -0.1, "C2": -0.64, "C5": -0.03, "C7": -0.06, "C10": 0.96, "O11": -1.13, "C12": 0.81, "O13": -1.13}, "work_function_eV": {"the_layer_alone": 4.93, "with_it": 5.08}, "wavenumbers_cm-1": "38i 89 107 116 132 144 158 175 210 230 245 251 349 356 379 415 447 458 461 523 656 690 920 927 1020 1037 1121 1189 1310 1345 1407 1601 1821 1964 2962 3012 3062 3092 3152", "to_the_nearest_spectators_Å": ["H3–I(l) 2.49", "H4–I(l) 2.54", "H3–I(l) 2.76"]}}, "notes": ["Rh(CH2CHCH2)(CO)2* is bound differently on the clean face (Rh to 4 Rh and 2 Si; C to 1 Si; C to 1 Rh (×2)), so the two faces' values are of unlike states.", "Where a top lies below the reactants or the products, the barrier is only the rise to the higher of those.", "In RPBE the reactant lies above the free molecule at this structure, so barriers and rates from that state mean little there."], "doubts": ["Some of these results are doubtful; see the notes after them."], "notes_on_the_results": {"doubts": ["In rev-vdW-DF2 1 of 5 starts of Rh(CH2CHCH2)(CO)2* didn't stay as they were. The lowest of those bonded to a spectator, or changed or pushed off one, 1.76 eV above the given state.", "The top, with the layer, moves an atom of the slab by about 0.76 Å, so it doesn't simply lie on the face as that was cut."]}, "run_times": ["a search for a fragment's layers with the learned potential PET-MAD (116 atoms): 2,621 s on 16 vCPUs (AMD EPYC).", "anneals by molecular dynamics, and relaxations with a learned potential, and not DFT (108 atoms): 114 s on one shared H100.", "relaxations with a learned potential, and not DFT (108 atoms): 2 s on one shared H100.", "rev-vdW-DF2 relaxation of a slab in our DFT code, 3 runs (108 atoms): 125 to 260 s each on 16 vCPUs (AMD EPYC, Intel Xeon).", "rev-vdW-DF2 single point on a slab in our DFT code, with a search for lower electronic states, 4 runs (108 to 121 atoms): 70 to 1,383 s each on 16 vCPUs (AMD EPYC, Intel Xeon).", "a search for a fragment's poses with the learned potential PET-MAD (109 atoms): 1,769 s on 16 vCPUs (AMD EPYC).", "a search for a step's saddles with the learned potential PET-MAD, 2 runs (109 to 121 atoms): 1,988 to 2,509 s each on 16 vCPUs (AMD EPYC).", "a search for a fragment's poses among spectators with the learned potential PET-MAD (121 atoms): 873 s on 16 vCPUs (AMD EPYC).", "rev-vdW-DF2 search for a saddle and its ends in our DFT code, with the learned potential PET-MAD choosing the steps (121 atoms): 2,901 s on 16 vCPUs (Intel Xeon).", "r²SCAN+rVV10 single point on a slab in our DFT code, with a search for lower electronic states, 2 runs (108 to 121 atoms): 335 to 592 s each on 16 vCPUs (Intel Xeon).", "optB88-vdW single point on a slab in our DFT code, with a search for lower electronic states, 2 runs (108 to 121 atoms): 63 to 100 s each on 16 vCPUs (AMD EPYC, Intel Xeon).", "RPBE single point on a slab in our DFT code, with a search for lower electronic states, 2 runs (108 to 121 atoms): 34 to 93 s each on 16 vCPUs (AMD EPYC, Intel Xeon).", "rev-vdW-DF2 force constants of an adsorbate by finite differences in our DFT code, 3 runs (121 atoms): 985 to 2,311 s each on 16 vCPUs (AMD EPYC, Intel Xeon)."]}